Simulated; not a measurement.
{"formula": "HfBi2", "space_group": "Pnnm", "property": "orbital make-up of the electronic states", "method": {"name": "r²SCAN+rVV10, with Löwdin's projections of the states", "program": "our DFT code", "known_error": "In our tests on 61 crystals, our DFT code and VASP agreed within 0.05 eV on a centre and 1 point on a share nine times in ten, but another choice of orbitals often changes a share by 10 to 60% of itself, and typically moves a centre by 0.1 eV, or by 0.3 for an early metal's d and 0.7 for a metal's p."}, "notes": ["Our DFT code projects the states on free atoms' orbitals, made orthogonal by Löwdin's method, and our own script averages over energy, so counts and shares are approximate.", "A shell's centre is the mean energy of the middle 80% of its filled states, over all its element's atoms, and its marks are the means around their 10% and 90% points. Its count includes its share of the bonds, so a formally empty shell has one too.", "Energies are from the Fermi level, and states are counted down to −17 eV. A shell may have gaps between its marks, so its centre is a mean and needn't be a level. Weight in a distant band can pull a mark far out, and the centre too.", "Densities of states are of both spins, and are converged to about 5%, except beside narrow peaks and in dips. Those at the Fermi level are averaged over about 0.1 eV, so beside a steep edge they take in its tail.", "The rest of the states lies in shells that aren't named, such as most elements' outer s, or in no orbital, as between the atoms. Most metals' empty p shells aren't projected on, so their neighbours' counts and shares take in part of that weight.", "These states are calculated without spin–orbit coupling, which would split Bi 6p and Hf 5d.", "The remaining notes are on the crystal's structure and ground state.", "A real form can lie above another if it is made at high pressure or temperature. DFT can also misrank two forms, as r²SCAN puts rutile above anatase, and hcp Co above bcc."], "caution": "The crystal's structure or ground state is in some doubt; see the notes after the results.", "values": {"filled_shells": {"Hf 5d": {"electrons_per_atom": 3.1, "centre_eV": -2.37, "lower_mark_eV": -7.9, "upper_mark_eV": -0.6}, "Bi 6s": {"electrons_per_atom": 1.7, "centre_eV": -11.31, "lower_mark_eV": -12.9, "upper_mark_eV": -7.3}, "Bi 6p": {"electrons_per_atom": 3.3, "centre_eV": -3.18, "lower_mark_eV": -6.4, "upper_mark_eV": -1.1}}, "states_at_the_fermi_level_per_eV_per_atom": 0.22, "mean_states_per_eV_per_atom_in_ranges_from_the_fermi_level": {"−1.5 to 0 eV": 0.49, "−0.3 to 0 eV": 0.27, "0 to 0.3 eV": 0.33, "0 to 1.5 eV": 0.56}, "shares_at_the_fermi_level_percent": {"Hf 5d": 46, "Bi 6p": 46, "Bi 6s": 3, "the rest": 4}, "states_at_the_fermi_level_per_eV_per_atom_of_its_element": {"Hf 5d": 0.31, "Bi 6s": 0.011, "Bi 6p": 0.15}}, "structure": {"cell": {"a": 10.198, "b": 15.56, "c": 4.001}, "sites": [["Hf", "4g", 0.022, 0.2463, 0], ["Hf", "4g", 0.1616, 0.5054, 0], ["Bi", "4g", 0.1246, 0.0563, 0], ["Bi", "4g", 0.2651, 0.6992, 0], ["Bi", "4g", 0.3452, 0.3496, 0], ["Bi", "4g", 0.4859, 0.8928, 0]], "relaxed_in": "r²SCAN+rVV10", "starting_structure": "a calculated one from the Materials Project"}, "ground_state": {"method": "r²SCAN+rVV10", "program": "our DFT code", "energy_above_hull_meV_per_atom": 13, "magnetic_order": "none"}, "notes_on_the_results": {"notes": ["Within 1.5 eV of the Fermi level the density of states, per eV and atom and averaged over about 0.1 eV, is highest (0.95) at the upper end of that range. Within 1.5 eV of the Fermi level it is lowest (0.22) at +0.05 eV.", "The remaining notes are on the crystal's structure and ground state.", "The crystal lies 13 meV per atom above another structure of this formula, one from Alexandria in space group I4/mcm."]}, "run_times": {"this_property": ["Our DFT code, r²SCAN+rVV10 single point with density of states (24 atoms, 108 k-points, 560-point k-mesh for the density of states): 2.9 min on 16 vCPUs (AMD EPYC)."]}}